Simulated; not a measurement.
{"formula": "DyWB4", "space_group": "Pbam", "property": "phonon spectrum", "method": {"name": "harmonic phonons by finite displacements in r²SCAN", "program": "Our DFT code for the forces and phonopy 4.13 for the interpolation, with our own scripts for the force constants and sums", "known_error": "In our tests of r²SCAN on insulators without moments, the highest optical frequency at Γ, without any longitudinal shift, was typically 1.3% from the measured one (91 crystals) and the entropy at 298 K 1.2% (62), with nine in ten within about 6 and 4%, but one soft polar mode was 30% too low."}, "notes": ["The force constants are from frozen waves at 8 distinct wavevectors, on a superlattice that is at least 7 Å across.", "The LO–TO splitting is from Born charges and ε∞ found by perturbation theory in our DFT code with r²SCAN.", "On a superlattice under 10 Å across the displacements may be off by 5% or more, since it has few of the long waves on which they rest.", "The sums over the modes are given whether or not the crystal survives to each temperature, and leave out anharmonicity and thermal expansion.", "The sums also lack the part of the 4f electrons that are held in the core.", "An instability between the calculated wavevectors could be missed, as could a weak one to a uniform strain.", "The Debye temperature is that of a Debye spectrum with the same mean frequency, and can lie far from the usual one, which rests on the sound waves.", "The dispersion's lines are in the reciprocal axes of the conventional cell, and run from Γ up to the wave that doubles the primitive cell. A point with * is interpolated, which is least sure for the lowest branches, and can make a real mode imaginary. At ζ = 0 the longitudinal modes have their shift for that direction. On a superlattice under 10 Å across, a low mode with * can be off by half or more, as one was in our test of HfVGe.", "Wavevectors q are in the reciprocal axes of the conventional cell.", "Our tests of these vibrations against measurement had no crystal with a partly filled 4f shell in the core.", "The values leave out spin–orbit coupling.", "The remaining notes are on the crystal's structure and ground state.", "Dy is calculated as trivalent, with its 4f electrons held in the core, so their moment and levels are left out. Its PAW file is pslibrary's, regenerated with an added f projector that was set by agreement with VASP.", "In an intermetallic compound, boride, carbide or silicide of a transition metal, the gap in r²SCAN can be too wide as well as too narrow.", "The ground state's values with spin–orbit coupling are our DFT code's without it, plus the changes that VASP finds in r²SCAN, since our DFT code can't add it with our PAW files that hold 4f electrons in the core."], "values": {"has_imaginary_modes": false, "highest_frequency_cm-1": 889, "optical_frequencies_at_gamma_cm-1": [98, 102, 118, 118, 136, 138, 138, 147, 147, 149, 154, 156, 158, 176, 182, 184, 186, 186, 189, 253, 255, 366, 376, 380, 420, 421, 436, 444, 461, 465, 484, 484, 485, 521, 535, 539, 543, 545, 556, 561, 569, 572, 585, 590, 603, 606, 619, 621, 621, 622, 623, 624, 640, 648, 693, 704, 708, 775, 776, 787, 788, 811, 812, 839, 839, 843, 855, 874, 882], "frequencies_at_zone_boundary_cm-1": {"q = (0, 1/2, 0)": [63, 63, 63, 63, 92, 92, 131, 131, 134, 134, 145, 145, 151, 151, 164, 164, 184, 184, 187, 187, 188, 188, 253, 253, 372, 372, 408, 408, 421, 421, 453, 453, 461, 461, 485, 485, 537, 537, 537, 537, 561, 561, 566, 566, 584, 584, 587, 587, 613, 613, 622, 622, 623, 623, 635, 635, 656, 656, 717, 717, 772, 772, 788, 788, 814, 814, 836, 836, 851, 851, 878, 878], "q = (1/2, 0, 0)": [107, 107, 108, 108, 127, 127, 129, 129, 132, 132, 138, 138, 145, 145, 158, 158, 173, 173, 181, 181, 184, 184, 253, 253, 396, 396, 438, 438, 450, 450, 452, 452, 474, 474, 475, 475, 502, 502, 530, 530, 534, 534, 570, 570, 572, 572, 580, 580, 616, 616, 623, 623, 640, 640, 645, 645, 679, 679, 689, 689, 737, 737, 781, 781, 819, 819, 837, 837, 854, 854, 889, 889], "q = (1/2, 1/2, 0)": [108, 108, 111, 111, 119, 119, 119, 119, 138, 138, 142, 142, 153, 153, 156, 156, 170, 170, 181, 181, 184, 184, 253, 253, 405, 405, 437, 437, 438, 438, 450, 450, 469, 469, 475, 475, 517, 517, 530, 530, 547, 547, 548, 548, 573, 573, 579, 579, 616, 616, 623, 623, 648, 648, 650, 650, 665, 665, 694, 694, 740, 740, 775, 775, 822, 822, 837, 837, 854, 854, 889, 889], "q = (0, 0, 1/2)": [116, 119, 126, 129, 130, 136, 146, 149, 150, 151, 151, 153, 156, 158, 165, 167, 182, 183, 184, 189, 193, 204, 250, 251, 356, 367, 382, 429, 444, 472, 478, 485, 492, 498, 502, 507, 519, 542, 555, 560, 567, 576, 578, 588, 594, 599, 604, 608, 614, 614, 623, 629, 638, 641, 641, 648, 650, 689, 690, 699, 760, 769, 772, 779, 798, 810, 811, 832, 838, 847, 876, 880], "q = (0, 1/2, 1/2)": [119, 119, 124, 124, 134, 134, 150, 150, 151, 151, 151, 151, 162, 162, 162, 162, 180, 180, 187, 187, 199, 199, 251, 251, 368, 368, 403, 403, 445, 445, 480, 480, 498, 498, 502, 502, 538, 538, 563, 563, 577, 577, 580, 580, 594, 594, 604, 604, 612, 612, 633, 633, 639, 639, 649, 649, 651, 651, 706, 706, 761, 761, 775, 775, 803, 803, 823, 823, 843, 843, 878, 878], "q = (1/2, 0, 1/2)": [125, 125, 132, 132, 138, 138, 144, 144, 153, 153, 154, 154, 154, 154, 162, 162, 169, 169, 192, 192, 194, 194, 251, 251, 396, 396, 452, 452, 471, 471, 478, 478, 496, 496, 499, 499, 502, 502, 530, 530, 565, 565, 588, 588, 598, 598, 604, 604, 623, 623, 643, 643, 648, 648, 650, 650, 674, 674, 688, 688, 729, 729, 767, 767, 810, 810, 837, 837, 847, 847, 862, 862], "q = (1/2, 1/2, 1/2)": [127, 127, 128, 128, 138, 138, 146, 146, 149, 149, 154, 154, 154, 154, 162, 162, 172, 172, 192, 192, 194, 194, 251, 251, 408, 408, 440, 440, 457, 457, 478, 478, 498, 498, 500, 500, 509, 509, 543, 543, 553, 553, 588, 588, 600, 600, 603, 603, 634, 634, 643, 643, 648, 648, 650, 650, 663, 663, 687, 687, 734, 734, 764, 764, 812, 812, 836, 836, 848, 848, 862, 862]}, "dispersion_cm-1": {"(ζ, 0, 0)": {"ζ = 0": [0, 0, 0, 98, 102, 118, 118, 137, 138, 138, 147, 147, 150, 154, 156, 158, 183, 184, 186, 186, 189, 191, 253, 255, 367, 376, 380, 420, 421, 436, 444, 461, 465, 484, 484, 485, 521, 535, 539, 543, 545, 556, 561, 570, 572, 585, 590, 603, 606, 619, 621, 621, 622, 623, 624, 640, 648, 693, 704, 708, 775, 776, 787, 788, 811, 812, 839, 839, 843, 855, 874, 882], "ζ = 1/4*": [60, 61, 89, 111, 113, 119, 122, 133, 134, 138, 139, 142, 149, 153, 157, 160, 178, 179, 182, 185, 187, 188, 253, 254, 382, 385, 399, 425, 427, 458, 460, 461, 464, 480, 480, 481, 493, 527, 529, 535, 536, 560, 561, 569, 571, 579, 586, 588, 610, 618, 620, 622, 622, 624, 643, 652, 665, 691, 703, 704, 744, 748, 779, 793, 819, 820, 835, 841, 844, 858, 883, 884], "ζ = 1/2": [107, 107, 108, 108, 127, 127, 129, 129, 132, 132, 138, 138, 145, 145, 158, 158, 173, 173, 181, 181, 184, 184, 253, 253, 396, 396, 438, 438, 450, 450, 452, 452, 474, 474, 475, 475, 502, 502, 530, 530, 534, 534, 570, 570, 572, 572, 580, 580, 616, 616, 623, 623, 640, 640, 645, 645, 679, 679, 689, 689, 737, 737, 781, 781, 819, 819, 837, 837, 854, 854, 889, 889]}, "(0, ζ, 0)": {"ζ = 0": [0, 0, 0, 98, 102, 118, 118, 136, 137, 138, 147, 147, 149, 154, 156, 165, 176, 184, 186, 186, 189, 189, 253, 255, 366, 376, 380, 420, 421, 436, 447, 461, 465, 484, 484, 485, 521, 535, 539, 543, 546, 556, 561, 569, 572, 585, 590, 603, 606, 619, 621, 621, 623, 623, 624, 640, 648, 693, 704, 708, 775, 775, 787, 788, 811, 812, 839, 839, 843, 855, 874, 882], "ζ = 1/4*": [33, 33, 49, 87, 88, 124, 124, 126, 135, 137, 144, 147, 148, 153, 163, 164, 178, 185, 186, 187, 188, 188, 253, 254, 368, 377, 385, 420, 421, 431, 449, 460, 464, 464, 484, 485, 535, 536, 539, 540, 555, 558, 563, 567, 570, 586, 589, 598, 606, 621, 622, 623, 624, 627, 627, 637, 642, 682, 703, 719, 774, 774, 788, 788, 813, 813, 837, 838, 846, 854, 875, 881], "ζ = 1/2": [63, 63, 63, 63, 92, 92, 131, 131, 134, 134, 145, 145, 151, 151, 164, 164, 184, 184, 187, 187, 188, 188, 253, 253, 372, 372, 408, 408, 421, 421, 453, 453, 461, 461, 485, 485, 537, 537, 537, 537, 561, 561, 566, 566, 584, 584, 587, 587, 613, 613, 622, 622, 623, 623, 635, 635, 656, 656, 717, 717, 772, 772, 788, 788, 814, 814, 836, 836, 851, 851, 878, 878]}, "(0, 0, ζ)": {"ζ = 0": [0, 0, 0, 98, 102, 118, 118, 136, 137, 138, 147, 147, 149, 156, 158, 164, 176, 183, 184, 186, 186, 189, 253, 255, 366, 376, 380, 420, 421, 436, 444, 461, 465, 484, 484, 485, 521, 535, 539, 543, 545, 556, 567, 569, 572, 585, 590, 603, 606, 619, 621, 622, 622, 623, 624, 640, 648, 693, 704, 708, 775, 775, 787, 788, 811, 812, 839, 839, 843, 855, 874, 882], "ζ = 1/4*": [87, 87, 113, 123, 124, 130, 136, 138, 139, 145, 149, 152, 152, 158, 167, 173, 174, 177, 181, 181, 187, 187, 252, 253, 362, 372, 381, 433, 444, 451, 461, 473, 482, 482, 493, 493, 520, 543, 551, 556, 557, 558, 569, 580, 582, 597, 599, 602, 605, 618, 621, 630, 631, 636, 637, 639, 640, 691, 699, 702, 768, 776, 779, 779, 805, 811, 825, 837, 839, 853, 874, 879], "ζ = 1/2": [116, 119, 126, 129, 130, 136, 146, 149, 150, 151, 151, 153, 156, 158, 165, 167, 182, 183, 184, 189, 193, 204, 250, 251, 356, 367, 382, 429, 444, 472, 478, 485, 492, 498, 502, 507, 519, 542, 555, 560, 567, 576, 578, 588, 594, 599, 604, 608, 614, 614, 623, 629, 638, 641, 641, 648, 650, 689, 690, 699, 760, 769, 772, 779, 798, 810, 811, 832, 838, 847, 876, 880]}}, "density_of_states": {"bin_width_cm-1": 50, "percent_of_modes": [0, 1, 14, 15, 0, 3, 0, 3, 3, 10, 6, 10, 12, 5, 3, 4, 8, 4]}, "mean_frequency_cm-1": 465, "mean_frequency_by_element_cm-1": {"Dy": 142, "W": 185, "B": 616}, "debye_temperature_of_the_mean_frequency_K": 893, "widest_gap_cm-1": 101, "branch_groups": [{"branches": 22, "range_cm-1": [0, 204], "kinetic_energy_percent": {"Dy": 54, "W": 44}}, {"branches": 2, "range_cm-1": [250, 255], "kinetic_energy_percent": {"W": 98}}, {"branches": 48, "range_cm-1": [356, 889], "kinetic_energy_percent": {"B": 99}}], "zero_point_energy_meV_per_atom": 86.5, "vibrational_free_energy_meV_per_atom": {"50 K": 86, "100 K": 85, "200 K": 79, "298 K": 66, "600 K": -4, "1000 K": -149}, "vibrational_entropy_J_per_K_mol_atoms": {"50 K": 0.7, "100 K": 3.5, "200 K": 9.4, "298 K": 15.1, "600 K": 28.7, "1000 K": 40.5}, "isochoric_heat_capacity_J_per_K_mol_atoms": {"50 K": 2.2, "100 K": 5.9, "200 K": 11.8, "298 K": 16.3, "600 K": 22.0, "1000 K": 23.8}, "isochoric_specific_heat_at_298_K_J_per_g_K": 0.252, "mean_on_site_force_constant_N_per_m": {"Dy": 207, "W": 428, "B": 255}, "rms_displacement_along_one_axis_at_298_K_Å": {"Dy": 0.051, "W": 0.041, "B": 0.06}, "rms_displacement_along_one_axis_at_0_K_Å": {"Dy": 0.028, "W": 0.024, "B": 0.052}, "rms_displacement_by_axis_at_298_K_Å": {"Dy": {"a": 0.052, "b": 0.052, "c": 0.05}, "W": {"a": 0.041, "b": 0.041, "c": 0.042}, "B": {"a": 0.058, "b": 0.058, "c": 0.062}}}, "structure": {"cell": {"a": 6.021, "b": 11.636, "c": 3.617}, "sites": [["Dy", "4g", 0.1273, 0.1494, 0], ["W", "4g", 0.1299, 0.416, 0], ["B", "4h", 0.0239, 0.6931, 0.5], ["B", "4h", 0.1137, 0.5473, 0.5], ["B", "4h", 0.1339, 0.9681, 0.5], ["B", "4h", 0.2136, 0.8138, 0.5]], "relaxed_in": "r²SCAN", "starting_structure": "a calculated one from the Materials Project"}, "ground_state": {"method": "r²SCAN", "program": "our DFT code", "energy_above_hull_meV_per_atom": 0, "magnetic_order_without_4f_moments": "none"}, "notes_on_the_results": {"notes": ["The optical frequencies at Γ are without the shift of the longitudinal modes, which takes none above the highest.", "The zone's boundary is listed only where a wave doubles the cell. The softest mode there has 46% of its kinetic energy on Dy and 45% on W, and moves the atoms mostly along a."]}, "run_times": {"this_property": ["Our DFT code, r²SCAN single point, 105 runs: from 16 s (24 atoms, 240 k-points) to 81 s (48 atoms, 120 k-points) on 16 vCPUs, summing to 90 min.", "Our DFT code, r²SCAN DFPT permittivity and Born charges with their ground state (24 atoms, 162 k-points, 400-point k-mesh for the field's response in a reduced basis): 6.6 min on 16 vCPUs (AMD EPYC).", "Our DFT code, r²SCAN DFPT permittivity and Born charges with their ground state (24 atoms, 616 k-points, 9,504-point k-mesh for the field's response in a reduced basis): 13 min on 32 vCPUs (AMD EPYC).", "phonopy, phonon spectrum and thermal properties from given force constants (24 atoms): 6 s on 4 vCPUs (AMD EPYC).", "phonopy, phonon density of states from given force constants (24 atoms): 3 s on 4 vCPUs (AMD EPYC).", "phonopy, phonon dispersion from given force constants (24 atoms): 2 s on 4 vCPUs (AMD EPYC).", "Together these used 33 vCPU-hours."]}}